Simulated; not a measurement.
{"formula": "CsRbCeF6", "space_group": "P-31c", "property": "relaxed structure and formation energy", "method": {"name": "r²SCAN", "program": "dft", "known_error": "On oxides and halides in our tests, it missed measured formation enthalpies by 0.07 eV per atom and volumes by 1% on average. Its competing phases and elements may have used any of our builds. Put on one zero, their energies agreed within 0.13 meV per atom in nine of ten, but about one magnetic run in fifty ended in another state."}, "notes": ["A learned potential took the relaxation's first steps, and DFT finished it. No distortion of lower symmetry was looked for, except any that an order of spins or orbitals brings, so the crystal may be unstable against one.", "The hull is built from a list of measured and predicted phases of these elements, in the same method. Most of those were relaxed by a learned potential and then loosely by DFT, which in a few left the potential's cell as it was.", "The formation energy is relative to bcc Cs, bcc Rb, fcc Ce and F₂ molecules.", "Our list of phases has no other structure of this formula, so none was compared.", "The gap of a halide in r²SCAN is typically 25 to 35% too narrow, by our tests."], "structure": {"cell": {"a": 6.956, "c": 10.594}, "sites": [["Cs", "2b", 0, 0, 0], ["Rb", "2c", "1/3", "2/3", 0.25], ["Ce", "2d", "2/3", "1/3", 0.25], ["F", "12i", 0.0674, 0.4065, 0.6404]], "relaxed_in": "r²SCAN", "before_relaxation": {"source": "a calculated one from the Alexandria database", "space_group": "P-31c", "cell": {"a": 7.038, "c": 10.392}, "sites": [["Cs", "2b", 0, 0, 0], ["Rb", "2c", "1/3", "2/3", 0.25], ["Ce", "2d", "2/3", "1/3", 0.25], ["F", "12i", 0.0696, 0.4072, 0.6383]]}}, "values": {"formation_energy_eV_per_atom": -3.568, "energy_above_hull_meV_per_atom": 58, "cohesive_energy_eV_per_atom": 4.75, "band_gap_eV": 3.54, "gap_is_direct": true, "least_direct_gap_eV": 3.54, "density_g_per_cm3": 3.53, "volume_Å3_per_atom": 24.66, "magnetic_order": "none", "dimensions_of_bonding": 3, "is_polar": false, "nearest_neighbours_Å": {"Ce–F": 2.17, "Rb–F": 2.82, "Cs–F": 3.02}, "neighbours": {"Cs": "6 F at 3.02 Å [CsF₆ octahedron, angles 82 to 98°]", "Rb": "6 F at 2.82 Å", "Ce": "6 F at 2.17 Å [CeF₆ octahedron, angles 85 to 94°]", "F": "1 Ce at 2.17 Å, 1 Rb at 2.82 Å and 1 Cs at 3.02 Å"}, "lowest_mixture_of_other_formulas": [{"formula": "Cs2CeF6", "space_group": "P-62m", "share_of_atoms": 0.5, "formation_energy_eV_per_atom": -3.614, "structure_is_by_analogy": true}, {"formula": "Rb2CeF6", "space_group": "C2/c", "share_of_atoms": 0.5, "formation_energy_eV_per_atom": -3.639, "structure_is_by_analogy": true}], "energy_above_that_mixture_meV_per_atom": 58}, "notes_on_the_results": {"notes": ["No moments survive from a start with parallel spins.", "The band gap is direct, at Γ. The conduction bands are as low at M, to within 0.01 eV."]}, "run_times": {"relaxation_and_ground_state": ["The learned potential PET-MAD, first guess at the structure, which DFT may not use (18 atoms): 11 s on 4 vCPUs (Intel Xeon).", "r²SCAN single point, 2 runs (18 atoms): 18 s (81 k-points) and 36 s (24 k-points, spin-polarised) on 4 vCPUs (Intel Xeon).", "r²SCAN relaxation (18 atoms, 24 k-points, 4 steps): 26 s on 4 vCPUs (Intel Xeon).", "r²SCAN single point with band energies, 2 runs (18 atoms, 24 k-points): 24 s (bands at 9 k-points) and 34 s (bands at 25 k-points) on 4 vCPUs (Intel Xeon).", "Together these used 9.9 vCPU-minutes."]}}